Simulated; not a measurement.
{"series": "Capture at the (+1/0) level of F_O in β-Ga₂O₃, alone and with a neighbouring defect", "what_changes": "the neighbour", "about": "These values are gathered from the members' own records, and the series may have further members that aren't given here. A pair of members is compared in the methods that have both. The methods disagree on it if two put it in opposite orders, each by more than any stated margin, and it's otherwise too close to tell if one is within that margin. Signs are counted likewise. A percentage is null where the mean size is within the margin. Agreement between methods doesn't show that they're right.", "quantities": [{"quantity": "the level above the valence band, in eV", "methods_and_checks": ["DFT, in supercells of 120 to 224 sites, with the screened hybrid HSE06, r²SCAN with 1/ε∞ of exact exchange (DD-r²SCAN), the middle-range hybrid HISS and plain r²SCAN. Each has its own band edges and its own curves, along the line between the two charges' minima. A small v is a vacancy. HSE06's levels passed their lab check, missing 55 measured ones, mostly in Si, Ge and GaN, by 0.13 eV on average (10% of the gap), while HISS's and r²SCAN's failed it. HSE06's differences within a host missed by 0.14 eV, nearly their own mean size, its only three in oxides were about 0.4 eV too shallow, and no gate oxide or silicon nitride was checked."], "members": [{"member": "F_O–Li_Ga", "note": "It lies on site 1 of Ga's 2 kinds (4 O at a mean 1.84 Å in the crystal) and site 1 of O's 3 kinds (3 Ga at a mean 1.91 Å in the crystal). Its own record has further notes.", "HSE06": 1.06, "DD-r²SCAN": 1.86, "HISS": 1.67, "r²SCAN": 0.32}, {"member": "Be_Ga–F_O", "note": "It lies on site 1 of Ga's 2 kinds (4 O at a mean 1.84 Å in the crystal) and site 1 of O's 3 kinds (3 Ga at a mean 1.91 Å in the crystal). It's outside the gap in r²SCAN.", "HSE06": 0.47, "r²SCAN": -0.18}, {"member": "C_O–F_O", "note": "It lies on site 1 of O's 3 kinds (3 Ga at a mean 1.91 Å in the crystal) and site 3 of O's 3 kinds (3 Ga at a mean 1.87 Å in the crystal). 0 is never the stable charge. Its own record has further notes.", "HSE06": 3.21, "DD-r²SCAN": 3.67, "HISS": 3.76, "r²SCAN": 2.13}, {"member": "F_O–Mg_Ga", "note": "It lies on site 1 of O's 3 kinds (3 Ga at a mean 1.91 Å in the crystal) and site 2 of Ga's 2 kinds (6 O at a mean 2.00 Å in the crystal). It's outside the gap in r²SCAN.", "HSE06": 0.49, "DD-r²SCAN": 1.29, "HISS": 1.12, "r²SCAN": -0.08}, {"member": "Ca_Ga–F_O", "note": "It lies on site 1 of O's 3 kinds (3 Ga at a mean 1.91 Å in the crystal) and site 2 of Ga's 2 kinds (6 O at a mean 2.00 Å in the crystal). It's outside the gap in r²SCAN.", "DD-r²SCAN": 1.25, "HISS": 1.08, "r²SCAN": -0.1}, {"member": "F_O–Fe_Ga", "note": "It lies on site 1 of O's 3 kinds (3 Ga at a mean 1.91 Å in the crystal) and site 2 of Ga's 2 kinds (6 O at a mean 2.00 Å in the crystal).", "HSE06": 3.02, "DD-r²SCAN": 3.81, "HISS": 3.33, "r²SCAN": 2.47}, {"member": "F_O–Zn_Ga", "note": "It lies on site 1 of Ga's 2 kinds (4 O at a mean 1.84 Å in the crystal) and site 1 of O's 3 kinds (3 Ga at a mean 1.91 Å in the crystal). It's outside the gap in r²SCAN.", "HSE06": 0.55, "DD-r²SCAN": 1.28, "HISS": 1.08, "r²SCAN": -0.04}, {"member": "F_O–Ge_Ga", "note": "It lies on site 1 of Ga's 2 kinds (4 O at a mean 1.84 Å in the crystal) and site 1 of O's 3 kinds (3 Ga at a mean 1.91 Å in the crystal). +1 is never the stable charge. Its own record has further notes.", "HSE06": 3.45, "DD-r²SCAN": 4.27, "HISS": 4.18, "r²SCAN": 2.58}, {"member": "F_O–Sn_Ga", "note": "It lies on site 1 of O's 3 kinds (3 Ga at a mean 1.91 Å in the crystal) and site 2 of Ga's 2 kinds (6 O at a mean 2.00 Å in the crystal). +1 is never the stable charge. Its own record has further notes.", "HSE06": 3.56, "DD-r²SCAN": 4.34, "HISS": 4.28, "r²SCAN": 2.71}]}, {"quantity": "the mean of the two charges' relaxation energies, in eV", "methods_and_checks": ["DFT, in supercells of 120 to 224 sites, with the screened hybrid HSE06, r²SCAN with 1/ε∞ of exact exchange (DD-r²SCAN), the middle-range hybrid HISS and plain r²SCAN. Each has its own band edges and its own curves, along the line between the two charges' minima. A small v is a vacancy. These missed their lab check: 20 in HSE06, mostly in GaN, were too large by 0.17 eV on average (53% of their mean), as an offset and not a factor, though changes within a host were good to 28%."], "members": [{"member": "F_O–Li_Ga", "note": "It lies on site 1 of Ga's 2 kinds (4 O at a mean 1.84 Å in the crystal) and site 1 of O's 3 kinds (3 Ga at a mean 1.91 Å in the crystal). Its own record has further notes. r²SCAN's rests on an extended curve.", "HSE06": 1.2, "DD-r²SCAN": 1.4, "HISS": 1.46, "r²SCAN": 0.79}, {"member": "Be_Ga–F_O", "note": "It lies on site 1 of Ga's 2 kinds (4 O at a mean 1.84 Å in the crystal) and site 1 of O's 3 kinds (3 Ga at a mean 1.91 Å in the crystal). HSE06's, DD-r²SCAN's and HISS's rest on an extended curve.", "HSE06": 1.44, "DD-r²SCAN": 1.58}, {"member": "C_O–F_O", "note": "It lies on site 1 of O's 3 kinds (3 Ga at a mean 1.91 Å in the crystal) and site 3 of O's 3 kinds (3 Ga at a mean 1.87 Å in the crystal). 0 is never the stable charge. Its own record has further notes. HSE06's, DD-r²SCAN's, HISS's and r²SCAN's rest on an extended curve."}, {"member": "F_O–Mg_Ga", "note": "It lies on site 1 of O's 3 kinds (3 Ga at a mean 1.91 Å in the crystal) and site 2 of Ga's 2 kinds (6 O at a mean 2.00 Å in the crystal). HSE06's and r²SCAN's rest on an extended curve.", "HSE06": 1.15, "HISS": 1.47}, {"member": "Ca_Ga–F_O", "note": "It lies on site 1 of O's 3 kinds (3 Ga at a mean 1.91 Å in the crystal) and site 2 of Ga's 2 kinds (6 O at a mean 2.00 Å in the crystal). HSE06's and r²SCAN's rest on an extended curve.", "HSE06": 1.12, "DD-r²SCAN": 1.34, "HISS": 1.43}, {"member": "F_O–Fe_Ga", "note": "It lies on site 1 of O's 3 kinds (3 Ga at a mean 1.91 Å in the crystal) and site 2 of Ga's 2 kinds (6 O at a mean 2.00 Å in the crystal). r²SCAN's rests on an extended curve.", "HSE06": 1.0, "DD-r²SCAN": 1.07, "HISS": 1.1, "r²SCAN": 0.84}, {"member": "F_O–Zn_Ga", "note": "It lies on site 1 of Ga's 2 kinds (4 O at a mean 1.84 Å in the crystal) and site 1 of O's 3 kinds (3 Ga at a mean 1.91 Å in the crystal). HSE06's and r²SCAN's rest on an extended curve.", "HSE06": 1.18, "DD-r²SCAN": 1.31, "HISS": 1.39, "r²SCAN": 0.42}, {"member": "F_O–Ge_Ga", "note": "It lies on site 1 of Ga's 2 kinds (4 O at a mean 1.84 Å in the crystal) and site 1 of O's 3 kinds (3 Ga at a mean 1.91 Å in the crystal). +1 is never the stable charge. Its own record has further notes. r²SCAN's rests on an extended curve.", "HSE06": 1.23, "DD-r²SCAN": 1.36, "HISS": 1.46, "r²SCAN": 1.09}, {"member": "F_O–Sn_Ga", "note": "It lies on site 1 of O's 3 kinds (3 Ga at a mean 1.91 Å in the crystal) and site 2 of Ga's 2 kinds (6 O at a mean 2.00 Å in the crystal). +1 is never the stable charge. Its own record has further notes. HSE06's and r²SCAN's rest on an extended curve.", "DD-r²SCAN": 1.31, "HISS": 1.39}]}, {"quantity": "the classical barrier to capturing an electron, in eV, where the level is in the gap and the curves give one under 2.5", "methods_and_checks": ["DFT, in supercells of 120 to 224 sites, with the screened hybrid HSE06, r²SCAN with 1/ε∞ of exact exchange (DD-r²SCAN), the middle-range hybrid HISS and plain r²SCAN. Each has its own band edges and its own curves, along the line between the two charges' minima. A small v is a vacancy. These missed their lab check: half of 16 in HSE06 were 0.12 to 2.3 eV where the measured activation energy is under 0.09, so a high one doesn't show that the real capture is slow."], "members": [{"member": "F_O–Li_Ga", "note": "It lies on site 1 of Ga's 2 kinds (4 O at a mean 1.84 Å in the crystal) and site 1 of O's 3 kinds (3 Ga at a mean 1.91 Å in the crystal). Its own record has further notes. HSE06's, DD-r²SCAN's and HISS's rest on an extended curve."}, {"member": "Be_Ga–F_O", "note": "It lies on site 1 of Ga's 2 kinds (4 O at a mean 1.84 Å in the crystal) and site 1 of O's 3 kinds (3 Ga at a mean 1.91 Å in the crystal)."}, {"member": "C_O–F_O", "note": "It lies on site 1 of O's 3 kinds (3 Ga at a mean 1.91 Å in the crystal) and site 3 of O's 3 kinds (3 Ga at a mean 1.87 Å in the crystal). 0 is never the stable charge. Its own record has further notes. DD-r²SCAN's and HISS's rest on an extended curve."}, {"member": "F_O–Mg_Ga", "note": "It lies on site 1 of O's 3 kinds (3 Ga at a mean 1.91 Å in the crystal) and site 2 of Ga's 2 kinds (6 O at a mean 2.00 Å in the crystal)."}, {"member": "Ca_Ga–F_O", "note": "It lies on site 1 of O's 3 kinds (3 Ga at a mean 1.91 Å in the crystal) and site 2 of Ga's 2 kinds (6 O at a mean 2.00 Å in the crystal)."}, {"member": "F_O–Fe_Ga", "note": "It lies on site 1 of O's 3 kinds (3 Ga at a mean 1.91 Å in the crystal) and site 2 of Ga's 2 kinds (6 O at a mean 2.00 Å in the crystal). r²SCAN's rests on an extended curve.", "HSE06": 0.01, "r²SCAN": 0.02}, {"member": "F_O–Zn_Ga", "note": "It lies on site 1 of Ga's 2 kinds (4 O at a mean 1.84 Å in the crystal) and site 1 of O's 3 kinds (3 Ga at a mean 1.91 Å in the crystal)."}, {"member": "F_O–Ge_Ga", "note": "It lies on site 1 of Ga's 2 kinds (4 O at a mean 1.84 Å in the crystal) and site 1 of O's 3 kinds (3 Ga at a mean 1.91 Å in the crystal). +1 is never the stable charge. Its own record has further notes. r²SCAN's rests on an extended curve.", "HSE06": 0.04, "DD-r²SCAN": 0.0, "HISS": 0.01, "r²SCAN": 0.08}, {"member": "F_O–Sn_Ga", "note": "It lies on site 1 of O's 3 kinds (3 Ga at a mean 1.91 Å in the crystal) and site 2 of Ga's 2 kinds (6 O at a mean 2.00 Å in the crystal). +1 is never the stable charge. Its own record has further notes. HSE06's, DD-r²SCAN's and r²SCAN's rest on an extended curve.", "HSE06": 0.05, "DD-r²SCAN": 0.0, "HISS": 0.01}]}, {"quantity": "the classical barrier to capturing a hole, in eV, where the level is in the gap and the curves give one under 2.5", "methods_and_checks": ["DFT, in supercells of 120 to 224 sites, with the screened hybrid HSE06, r²SCAN with 1/ε∞ of exact exchange (DD-r²SCAN), the middle-range hybrid HISS and plain r²SCAN. Each has its own band edges and its own curves, along the line between the two charges' minima. A small v is a vacancy. These missed their lab check: half of 16 in HSE06 were 0.12 to 2.3 eV where the measured activation energy is under 0.09, so a high one doesn't show that the real capture is slow."], "members": [{"member": "F_O–Li_Ga", "note": "It lies on site 1 of Ga's 2 kinds (4 O at a mean 1.84 Å in the crystal) and site 1 of O's 3 kinds (3 Ga at a mean 1.91 Å in the crystal). Its own record has further notes. DD-r²SCAN's, HISS's and r²SCAN's rest on an extended curve.", "HSE06": 0.0, "DD-r²SCAN": 0.07, "HISS": 0.02, "r²SCAN": 0.07}, {"member": "Be_Ga–F_O", "note": "It lies on site 1 of Ga's 2 kinds (4 O at a mean 1.84 Å in the crystal) and site 1 of O's 3 kinds (3 Ga at a mean 1.91 Å in the crystal). HSE06's, DD-r²SCAN's and HISS's rest on an extended curve.", "DD-r²SCAN": 0.01, "HISS": 0.05}, {"member": "C_O–F_O", "note": "It lies on site 1 of O's 3 kinds (3 Ga at a mean 1.91 Å in the crystal) and site 3 of O's 3 kinds (3 Ga at a mean 1.87 Å in the crystal). 0 is never the stable charge. Its own record has further notes. HSE06's is not found, as the level stops moving."}, {"member": "F_O–Mg_Ga", "note": "It lies on site 1 of O's 3 kinds (3 Ga at a mean 1.91 Å in the crystal) and site 2 of Ga's 2 kinds (6 O at a mean 2.00 Å in the crystal). HSE06's and DD-r²SCAN's rest on an extended curve.", "HSE06": 0.07, "DD-r²SCAN": 0.0, "HISS": 0.02}, {"member": "Ca_Ga–F_O", "note": "It lies on site 1 of O's 3 kinds (3 Ga at a mean 1.91 Å in the crystal) and site 2 of Ga's 2 kinds (6 O at a mean 2.00 Å in the crystal). HSE06's and DD-r²SCAN's rest on an extended curve.", "HSE06": 0.08, "DD-r²SCAN": 0.0, "HISS": 0.02}, {"member": "F_O–Fe_Ga", "note": "It lies on site 1 of O's 3 kinds (3 Ga at a mean 1.91 Å in the crystal) and site 2 of Ga's 2 kinds (6 O at a mean 2.00 Å in the crystal)."}, {"member": "F_O–Zn_Ga", "note": "It lies on site 1 of Ga's 2 kinds (4 O at a mean 1.84 Å in the crystal) and site 1 of O's 3 kinds (3 Ga at a mean 1.91 Å in the crystal). HSE06's and DD-r²SCAN's rest on an extended curve.", "HSE06": 0.06, "DD-r²SCAN": 0.0, "HISS": 0.01}, {"member": "F_O–Ge_Ga", "note": "It lies on site 1 of Ga's 2 kinds (4 O at a mean 1.84 Å in the crystal) and site 1 of O's 3 kinds (3 Ga at a mean 1.91 Å in the crystal). +1 is never the stable charge. Its own record has further notes."}, {"member": "F_O–Sn_Ga", "note": "It lies on site 1 of O's 3 kinds (3 Ga at a mean 1.91 Å in the crystal) and site 2 of Ga's 2 kinds (6 O at a mean 2.00 Å in the crystal). +1 is never the stable charge. Its own record has further notes."}]}]}